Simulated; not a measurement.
{"formula": "CuGa3As2Te2", "space_group": "P-4m2", "property": "point defect", "of": {"defect": "C on As's site"}, "method": {"name": "HSE06 supercell at one k-point, with the atoms held where r²SCAN+rVV10 left them after a search in PBEsol, and corrected for its size", "program": "VASP 6.6.1, with our DFT code for the band gap and the permittivities, and pydefect 0.10.1 for the correction", "known_error": "Only two deep acceptors' levels were checked, which were 0.06 and 0.13 eV deeper than measured."}, "notes": ["Charges from +1 to −1 were calculated, in a supercell of 64 atoms whose images lie 11.6 Å apart. There, at one mean-value k-point, away from Γ, VASP relaxed eight defect structures with PBEsol, and then, with r²SCAN+rVV10, the best at each charge that the defect held. A relaxation stops, often at its first step in the second functional, once it is predicted to gain under 4 meV more in the first or 8 meV in the second, and that gain is counted. One that runs out of steps may have up to 50 meV left. The size correction (after Kumagai and Oba) uses a static permittivity of 12.3 to 12.5 by axis, from our DFT code's perturbation theory with r²SCAN. That functional gives this crystal a direct gap of only 0.42 eV, so the permittivity is a rough one, from a coarse k-mesh that avoids the points of high symmetry.", "Only the nearest neighbours are listed, so longer bonds may be left out.", "A shallow level's depth isn't the hybrid's own, since the model takes its mass and permittivity from the study in r²SCAN.", "The remaining notes are on the crystal's structure and ground state.", "r²SCAN+rVV10 puts Cu's and Ag's filled d levels too high, so such a compound's gap is typically 0.6 to 1.1 eV too narrow, and can close.", "With spin–orbit coupling a gap in r²SCAN+rVV10 is usually too narrow, so it needn't be nearer the real one than the gap without."], "caution": "Some of these results are doubtful; see the notes after them.", "values": {"host_band_gap_eV": 0.93, "stable_charges": [0, -1], "transition_levels": [{"charges": "0/-1", "above_valence_band_eV": 0.04, "below_conduction_band_eV": 0.9, "kind": "shallow acceptor"}]}, "structure": {"cell": {"a": 4.098, "c": 11.733}, "sites": [["Cu", "1a", 0, 0, 0], ["Ga", "1d", 0, 0, 0.5], ["Ga", "2f", 0.5, 0.5, 0.2653], ["As", "2g", 0, 0.5, 0.3822], ["Te", "2g", 0, 0.5, 0.8742]], "relaxed_in": "r²SCAN+rVV10", "starting_structure": "a calculated one, made by putting other elements into a structure from the Materials Project or the Crystallography Open Database and relaxing it with the learned potential PET-OMat"}, "ground_state": {"method": "r²SCAN+rVV10", "program": "our DFT code", "energy_above_hull_meV_per_atom": 16, "magnetic_order": "none"}, "notes_on_the_results": {"notes": ["VASP then ran HSE06 on two of the defect's structures and on the perfect cell, with the atoms held. Those are the states that were stable in r²SCAN or might become so, and the hybrid hasn't tested any other charge. The valence-band top is the perfect cell's highest level, moved by r²SCAN's step from its k-point to the true top, and the gap of 0.9 eV is HSE06's by our DFT code. These values leave out spin–orbit coupling, which narrows the ground state's gap by 0.12 eV.", "As the Fermi level rises through the gap, the defect's charge goes from 0 to −1. (0/−1) is shallow: no deeper state of its hole was found, and a hydrogen-like model with a calculated band mass of 0.4 free-electron masses binds it by roughly 0.035 eV. No positive state was found to be stable in the gap.", "Counting from the valence-band top, the study from r²SCAN+rVV10's energies, in the same gap, has (0/−1) shallow, about 0.035 eV from the valence-band top by a hydrogen-like model.", "At a charge of −1, it has 4 Ga at 2.05 Å, where As had 4 Ga at 2.47 Å.", "In HSE06 some of the charge is in a band at a charge of 0, so that state is left out.", "These further numbers aren't settled. A state at a charge of 0 isn't counted, since some of the charge is in a band. If it is counted, then by HSE06's own states, at 0 and −1, (0/−1) lies 0.07 eV above the valence-band top. The energy of so spread a hole depends on the cell. At its one k-point, the perfect crystal's highest filled level lies 0.13 eV below the valence-band top, and the hole gains up to 0.08 eV by exchange with itself."]}, "run_times": {"this_property": ["Our DFT code, r²SCAN single point, 2 runs (8 atoms): 11 s (50 k-points) and 14 s (196 k-points) on 4 vCPUs (AMD EPYC).", "Our DFT code, r²SCAN single point with band energies, 3 runs (8 atoms): from 11 s (147 k-points, bands at 4 k-points) to 30 s (128 k-points, bands at 85 k-points) on 4 vCPUs (AMD EPYC), summing to 54 s.", "Our DFT code, HSE06 single point with band energies (8 atoms, 147 k-points, bands at 3 k-points): 2.0 min on 16 vCPUs (AMD EPYC).", "Our DFT code, HSE06 single point (8 atoms, 147 k-points): 60 s on 16 vCPUs (AMD EPYC).", "Our DFT code, r²SCAN DFPT permittivity and Born charges with their ground state (8 atoms, 50 k-points): 6.3 min on 4 vCPUs (AMD EPYC).", "Our DFT code, r²SCAN DFPT Γ-point phonons with their ground state (8 atoms, 50 k-points): 22 min on 4 vCPUs (AMD EPYC).", "pydefect, finite-size charge corrections, 8 runs: 2 to 3 s each on 4 vCPUs (AMD EPYC), summing to 19 s.", "Its runs, timed or not, include those on the perfect crystal, and the semilocal search for the defect's structures."]}}